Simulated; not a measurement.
{"formula": "HoVO4", "space_group": "I4_1/amd", "property": "relaxed structure and ground state", "method": {"name": "r²SCANh", "program": "our DFT code", "in_general": "The crystal is relaxed with density functional theory in our DFT code, a plane-wave PAW code, using r²SCANh, a hybrid of r²SCAN with a tenth of exact exchange, with spin. DFT starts from a learned potential's guess (PET-MAD or PET-OMat) where that lies near the starting structure, and from the starting structure too where the guess goes far. A few collinear magnetic orders are tried wherever a moment survives, and the relaxation keeps the starting symmetry unless such an order lowers it. All this is at 0 K, for perfectly ordered crystals, without zero-point energy, spin–orbit coupling, a Hubbard U or long-range dispersion forces. Here r²SCAN relaxes each crystal first and searches its magnetic orders. r²SCANh then relaxes it again on a coarser k-mesh, and its energy is corrected to the usual mesh by the change that r²SCAN shows between the two. That leaves an error of about 2 meV per atom in an insulator, and up to 20 in a metal. Where both functionals give a crystal no moments and a gap of over 0.15 eV, and r²SCAN shows that the coarser mesh displaces its structure, that is corrected in the same way.", "caveats": ["Holding 4f in the core can leave false steps in formation energy against La and Lu, which keep it in the valence. We haven't measured them in r²SCANh. A frozen 4f shell overstates the lanthanides' contraction. In our r²SCAN tests against measured cells, insulators' volumes were typically 2% too large with Pr or Nd and 1 to 2% too small with Dy to Tm, against 0.5% too large with Y, La or Lu.", "Our PAW files hold the 4f electrons of Ho in the core, as those of a trivalent ion, so its 4f moments and levels are left out unless a method treats that shell by name."]}, "notes": ["Ho is calculated as trivalent, with its 4f electrons held in the core, so their moment and levels are left out. Its PAW file is pslibrary's, regenerated by Quantum ESPRESSO 7.5's atomic code with an added f projector that was set by agreement with VASP.", "Holding 4f in the core can leave false steps in formation energy against La and Lu, which keep it in the valence. We haven't measured them in r²SCANh. A frozen 4f shell overstates the lanthanides' contraction. In our r²SCAN tests against measured cells, insulators' volumes were typically 2% too large with Pr or Nd and 1 to 2% too small with Dy to Tm, against 0.5% too large with Y, La or Lu."], "values": {"volume_Å3_per_atom": 13.0, "density_g_per_cm3": 5.96, "band_gap_eV": 4.25, "least_direct_gap_eV": 4.25, "magnetic_order_without_4f_moments": "none"}, "structure": {"origin_choice": 2, "cell": {"a": 7.072, "c": 6.236}, "sites": [["Ho", "4a", 0, 0.75, 0.125], ["V", "4b", 0, 0.25, 0.375], ["O", "16h", 0, 0.0656, 0.2006]], "relaxed_in": "r²SCANh", "starting_structure": "a measured one from the Crystallography Open Database", "before_relaxation": {"space_group": "I4_1/amd", "origin_choice": 2, "cell": {"a": 7.121, "c": 6.293}, "sites": [["Ho", "4a", 0, 0.75, 0.125], ["V", "4b", 0, 0.25, 0.375], ["O", "16h", 0, 0.064, 0.203]]}}, "measured": ["Measured at an unlisted temperature: a = 7.121 Å and c = 6.293 Å (Fuess and Kallel, Journal of Solid State Chemistry 5, 11, 1972; COD 1526061). The relaxed volume is 2.3% smaller. In the measured cell, the relaxed fractional coordinates put every atom within 0.02 Å of its measured place."], "notes_on_the_results": {"notes": ["Relaxed HoVO₄: space group I4_1/amd, 12 atoms in the primitive cell, 13.00 Å³ per atom, 5.96 g/cm³", "Neighbours: Ho has 8 O (4 at 2.28 and 4 at 2.41 Å) [distorted HoO₈ triangular dodecahedron]. V has 4 O at 1.70 Å [VO₄ tetrahedron, angles 100 to 114°]. O has 1 V at 1.70 Å and 2 Ho at 2.28 and 2.41 Å. The shortest Ho–V distance is 3.12 Å, Ho–Ho 3.86 Å and V–V 3.86 Å.", "Formation energy: −3.334 eV per atom, from hcp Ho (space group P6_3/mmc, with weak ferromagnetic 5d moments in r²SCANh), bcc V (space group Im-3m) and O₂ molecules.", "Magnetism: no moments. Ho's 4f moment is left out, since its 4f electrons are held in the core.", "r²SCAN had relaxed the crystal to 13.09 Å³ per atom.", "Band gap (r²SCANh): 4.25 eV, direct, at Γ. On this structure r²SCAN's gap is 3.39 eV, and direct."]}, "run_times": {"this_calculation": ["Our DFT code, r²SCAN single point, 4 runs (12 atoms): from 5 s (3×3×3 k-mesh) to 13 s (256 k-points) on 4 vCPUs, summing to 36 s.", "Our DFT code, r²SCAN relaxation (12 atoms, 4×4×4 k-mesh, 6 steps): 9 s on 4 vCPUs (AMD EPYC).", "Our DFT code, r²SCANh relaxation (12 atoms, 3×3×3 k-mesh, 5 steps): 62 s on 16 vCPUs (AMD EPYC).", "Our DFT code, r²SCAN single point with band energies, 3 runs (12 atoms, 4×4×4 k-mesh): from 5 s (bands at 9 k-points) to 13 s (bands at 10 k-points) on 4 vCPUs, summing to 25 s.", "Our DFT code, r²SCANh single point with band energies (12 atoms, 32 k-points, bands at 1 k-point): 13 s on 16 vCPUs (AMD EPYC).", "Together these used 25 vCPU-minutes."]}}